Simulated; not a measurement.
{"formula": "BaPtGe2", "space_group": "Cmcm", "property": "Bader charges", "method": {"name": "r²SCAN, with Bader's analysis of the density", "program": "our DFT code", "known_error": "In our tests on over 100 crystals, our DFT code's and VASP's mean charges of an element differed by 0.01 e in the median, and by about 0.3 e at most, in perchlorates, where our DFT code's match a calculation with all the electrons."}, "notes": ["Sites are numbered by element in the order of the structure's list, and are given only where an element's atoms differ by 0.05 e or more.", "A Bader charge is not an oxidation state: in a salt it's usually smaller, and in an alloy it also counts how the atoms share the space.", "Our own script averages the atoms' charges, and gives any maximum of the density on a bond between two like atoms of a non-metal or metalloid to those atoms.", "Electrons between the atoms, as in an electride, count as an atom's unless the density has a maximum there.", "The values leave out spin–orbit coupling."], "structure": {"cell": {"a": 4.724, "b": 17.893, "c": 4.426}, "sites": [["Ba", "4c", 0, 0.1073, 0.25], ["Pt", "4c", 0, 0.3171, 0.25], ["Ge", "4c", 0, 0.4594, 0.25], ["Ge", "4c", 0, 0.7505, 0.25]], "relaxed_in": "r²SCAN", "starting_structure": "a calculated one from the Alexandria database"}, "values": {"mean_charges_e": {"Ba": 1.27, "Pt": -1.09, "Ge": -0.09}, "charges_of_unlike_sites_e": {"Ge1": -0.47, "Ge2": 0.29}, "mean_basin_volumes_Å3": {"Ba": 25.4, "Pt": 24.8, "Ge": 21.7}}, "ground_state": {"method": "r²SCAN", "program": "our DFT code", "energy_above_hull_meV_per_atom": 39, "magnetic_order": "none"}, "run_times": {"this_property": ["Our DFT code, r²SCAN single point with Bader charges (8 atoms, 448 k-points): 34 s on 4 vCPUs (AMD EPYC)."]}}